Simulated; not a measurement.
{"formula": "C24H10Cr2F4O10P2", "space_group": "P-1", "property": "relaxed structure and formation energy", "method": {"name": "r²SCAN+rVV10", "program": "dft", "known_error": "On molecular and organic crystals with hydrogen in our tests, none with a Hubbard U, it put 14 formation energies 0.1 eV per atom below their measured enthalpies, and made volumes 5% too small, on average. Its competing phases and elements may have used any of our builds. Put on one zero, their energies agreed within 0.13 meV per atom in nine of ten, but about one magnetic run in fifty ended in another state."}, "notes": ["The hull is built from a list of measured and predicted phases of these elements, in the same method. Most of those were relaxed by a learned potential and then loosely by DFT, which in a few left the potential's cell as it was.", "In our tests the cohesive energies of 22 transition metals missed by 0.4 eV per atom on average, and a compound carries its elements' errors in proportion.", "The cohesive energy is relative to free atoms, and not to free molecules.", "An organic compound can lie far above the hull and still keep, since its bonds change only over high barriers.", "The groups are judged by their atoms' distances, and leave out bonds to metals.", "A label such as H1 counts that element's sites, in the structure's order.", "Our list of phases has no other structure of this formula, so none was compared.", "In a crystal of molecules, the gap in r²SCAN+rVV10 was typically 35 to 45% narrower than by G₀W₀ in our tests."], "structure": {"cell": {"a": 8.149, "b": 8.887, "c": 10.06, "alpha": 114.55, "beta": 102.04, "gamma": 90.62}, "sites": [["Cr", "2i", 0.1914, 0.1841, 0.3571], ["H", "2i", 0.1321, 0.3885, 0.0819], ["H", "2i", 0.1994, 0.6453, 0.315], ["H", "2i", 0.2225, 0.3714, 0.8571], ["H", "2i", 0.3833, 0.6167, 0.8676], ["H", "2i", 0.4488, 0.8756, 0.0974], ["C", "2i", 0.0355, 0.0126, 0.1999], ["C", "2i", 0.0551, 0.3405, 0.3312], ["C", "2i", 0.0728, 0.1782, 0.4962], ["C", "2i", 0.2032, 0.4947, 0.0863], ["C", "2i", 0.241, 0.6403, 0.2185], ["C", "2i", 0.2533, 0.4855, 0.9598], ["C", "2i", 0.3176, 0.1882, 0.2203], ["C", "2i", 0.3294, 0.7791, 0.2239], ["C", "2i", 0.3406, 0.3598, 0.517], ["C", "2i", 0.3424, 0.6231, 0.9651], ["C", "2i", 0.3799, 0.7698, 0.0959], ["C", "2i", 0.4022, 0.9558, 0.564], ["P", "2i", 0.3586, 0.9822, 0.3807], ["O", "2i", -0.0018, 0.1796, 0.5816], ["O", "2i", 0.0312, 0.5619, 0.6803], ["O", "2i", 0.061, 0.09, 0.8955], ["O", "2i", 0.3959, 0.1861, 0.1375], ["O", "2i", 0.4248, 0.4712, 0.6149], ["F", "2i", 0.3178, 0.0593, 0.6621], ["F", "2i", 0.363, 0.8013, 0.5515]], "relaxed_in": "r²SCAN+rVV10", "before_relaxation": {"source": "a measured one from the Crystallography Open Database", "space_group": "P-1", "cell": {"a": 8.427, "b": 9.043, "c": 10.195, "alpha": 115.61, "beta": 102.39, "gamma": 90.07}, "sites": [["Cr", "2i", 0.199, 0.1804, 0.3569], ["H", "2i", 0.1417, 0.4125, 0.0772], ["H", "2i", 0.2054, 0.6568, 0.3001], ["H", "2i", 0.2305, 0.3911, 0.8693], ["H", "2i", 0.3844, 0.6139, 0.8822], ["H", "2i", 0.4477, 0.86, 0.1029], ["C", "2i", 0.0469, 0.0067, 0.199], ["C", "2i", 0.0642, 0.3347, 0.3286], ["C", "2i", 0.0815, 0.1791, 0.4961], ["C", "2i", 0.2042, 0.5036, 0.083], ["C", "2i", 0.242, 0.6486, 0.2155], ["C", "2i", 0.2568, 0.4907, 0.9595], ["C", "2i", 0.317, 0.1851, 0.2179], ["C", "2i", 0.3339, 0.782, 0.2238], ["C", "2i", 0.3437, 0.3596, 0.5175], ["C", "2i", 0.348, 0.6232, 0.9671], ["C", "2i", 0.3862, 0.769, 0.0982], ["C", "2i", 0.4055, 0.9579, 0.5611], ["P", "2i", 0.3636, 0.9848, 0.3818], ["O", "2i", 0.008, 0.1833, 0.5792], ["O", "2i", 0.0185, 0.5706, 0.6854], ["O", "2i", 0.0463, 0.0948, 0.8955], ["O", "2i", 0.3872, 0.1857, 0.1343], ["O", "2i", 0.424, 0.4708, 0.6138], ["F", "2i", 0.3231, 0.0611, 0.6592], ["F", "2i", 0.3653, 0.805, 0.5459]]}}, "values": {"formation_energy_eV_per_atom": -0.472, "energy_above_hull_meV_per_atom": 521, "cohesive_energy_eV_per_atom": 5.38, "band_gap_eV": 3.24, "gap_is_direct": true, "least_direct_gap_eV": 3.24, "density_g_per_cm3": 1.81, "volume_Å3_per_atom": 12.39, "magnetic_order": "none", "covalent_groups_of_non_metals_per_formula_unit": {"C14H10F4P2": 1, "CO": 10}, "dimensions_of_bonding": 0, "is_polar": false, "nearest_neighbours_Å": {"H–C": 1.08, "C–O": 1.15, "C–F": 1.35, "C–C": 1.39, "C–P": 1.81, "Cr–C": 1.86}, "neighbours": {"Cr": "5 C (1 at 1.86, 1 at 1.88 and 3 at 1.89 Å) and 1 P at 2.33 Å [CrC₅P octahedron, angles 86 to 93°]", "H1, H2, H3, H4 and H5": "1 C at 1.08 Å", "C1, C2, C3, C7 and C9": "1 O at 1.15 Å and 1 Cr at 1.86 to 1.89 Å (O–C–Cr 177 to 179°)", "C4, C5, C6, C10 and C11": "1 H at 1.08 Å and 2 C at 1.39 to 1.40 Å (C–C–C 120 to 121°)", "C8": "2 C at 1.40 Å (120° apart) and 1 P at 1.81 Å", "C12": "2 F at 1.35 Å (106° apart) and 2 P at 1.92 Å", "P": "3 C (1 at 1.81 and 2 at 1.92 Å) and 1 Cr at 2.33 Å", "O1, O2, O3, O4 and O5": "1 C at 1.15 Å", "F1 and F2": "1 C at 1.35 Å"}, "lowest_mixture_of_other_formulas": [{"formula": "C", "share_of_atoms": 0.452}, {"formula": "CrF3·2H2O", "space_group": "P2_1/c", "share_of_atoms": 0.224, "formation_energy_eV_per_atom": -1.925, "structure_is_by_analogy": true}, {"formula": "CrHP2O7", "space_group": "P2_1/c", "share_of_atoms": 0.141, "formation_energy_eV_per_atom": -2.26, "structure_is_by_analogy": true}, {"formula": "(H3PO4)2·H2O", "space_group": "P2_1/c", "share_of_atoms": 0.122, "formation_energy_eV_per_atom": -1.559, "structure_is_from": "the Materials Project"}, {"formula": "CH4", "space_group": "I-43m", "share_of_atoms": 0.048, "formation_energy_eV_per_atom": -0.258, "structure_is_from": "the Materials Project"}, {"formula": "CrF3", "space_group": "R-3c", "share_of_atoms": 0.013, "formation_energy_eV_per_atom": -3.133, "structure_is_from": "the Materials Project"}], "energy_above_that_mixture_meV_per_atom": 521}, "measured": ["Measured at 123 K: a = 8.427 Å, b = 9.043 Å, c = 10.195 Å, α = 115.61°, β = 102.39° and γ = 90.07° (Jones, Acta Crystallographica C, 1996; COD 2005247). The relaxed volume is 5.3% smaller. In the measured cell, the relaxed fractional coordinates put every atom but H within 0.14 Å of its measured place, and every H within 0.26 Å. A measured place of H is often rough, above all where it was found with X-rays, which hardly see H and put it too near the atom that it is bonded to."], "notes_on_the_results": {"notes": ["DFT reaches this structure both by itself and after a learned potential has taken the relaxation's first steps. No distortion of lower symmetry was looked for, except any that an order of spins or orbitals brings, so the crystal may be unstable against one.", "Its volume ends 5% smaller than in the measured structure from which it began. The calculation leaves out thermal and zero-point expansion.", "The strongest bonds, judged by their lengths, form separate Cr₂H₁₀C₂₄P₂O₁₀F₄ groups, and the shortest contact between those is H–O at 2.35 Å. Between atoms other than H it is O–O at 2.92 Å.", "The formation energy is relative to antiferromagnetic bcc Cr, H₂ molecules, graphite, black P (measured enthalpies usually start from red P or else from white P, which lies higher), O₂ molecules and F₂ molecules.", "No moments survive from a start with parallel spins.", "The band gap is direct, at Γ. The valence bands are as high at the zone-boundary point k = (0, 0, 0.5), to within 0.01 eV. Here k is in the reciprocal axes of the conventional cell."]}, "run_times": {"relaxation_and_ground_state": ["The learned potential PET-OMat, first guess at the structure, which DFT may not use (52 atoms): 20 s on 4 vCPUs (Intel Xeon).", "r²SCAN+rVV10 single point, 2 runs (52 atoms, 18 k-points, spin-polarised): 17 to 32 s each on 16 vCPUs (Intel Xeon).", "r²SCAN+rVV10 relaxation, 5 runs (52 atoms): from 14 s (18 k-points, 2 steps) to 79 s (18 k-points, 12 steps) on 16 vCPUs, summing to 3.3 min.", "r²SCAN+rVV10 single point with band energies, 2 runs (52 atoms, 18 k-points): 17 s (bands at 14 k-points) and 51 s (bands at 76 k-points) on 16 vCPUs (Intel Xeon).", "Together these used 85 vCPU-minutes."]}}